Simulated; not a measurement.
{"formula": "PbGaBrCl2", "space_group": "P2_1/m", "property": "refractive index and optical absorption", "method": {"name": "r²SCAN+rVV10 by independent particles, moved to HSE06's gap, without excitons, local fields, phonons or spin–orbit coupling", "program": "dft", "known_error": "In our tests on 54 crystals with direct gaps over 1.2 eV, it missed the refractive index measured below the gap by 3% on average, while Abbe numbers were about a quarter too high, and absorption near the edge was often only half the measured."}, "notes": ["If p, d or f levels of Pb form a band edge, spin–orbit coupling mixes them, which can brighten a weak or forbidden transition, though not one that parity forbids, and can shrink the spread between polarisations.", "The onsets share the error of HSE06's gap. In our tests on 56 compounds of Tl, Pb or Bi, HSE06 without spin–orbit coupling missed the measured gap by 0.5 eV on average, and was usually too wide.", "If this is a halide perovskite, its gap with the coupling is far too narrow: in our tests by 0.5 eV with germanium, and in static cubic cells by 1.1 to 2.1 with tin and 1.5 with lead.", "Coordinates of k are in the reciprocal axes of the conventional cell.", "The remaining notes are on the crystal's structure and ground state.", "Without spin–orbit coupling, the gap in r²SCAN+rVV10 of a halide of Tl or Pb is typically about 10% too narrow.", "With spin–orbit coupling a gap in r²SCAN+rVV10 is usually too narrow, so it needn't be nearer the real one than the gap without."], "caution": "Some of these results are doubtful; see the notes after them.", "structure": {"cell": {"a": 7.829, "b": 4.385, "c": 9.743, "beta": 104}, "sites": [["Pb", "2e", 0.2556, 0.25, 0.0553], ["Ga", "2e", 0.7359, 0.25, 0.497], ["Br", "2e", 0.6724, 0.25, 0.1394], ["Cl", "2e", 0.3851, 0.25, 0.3787], ["Cl", "2e", 0.9292, 0.25, 0.8414]], "relaxed_in": "r²SCAN+rVV10", "starting_structure": "a calculated one from the Alexandria database"}, "values": {"refractive_index_at_long_wavelengths": 2.06, "electronic_permittivity": 4.25, "refractive_index_at_589_nm": 2.15, "refractive_index_at_589_nm_by_polarisation": {"along b": 2.13, "at 39° from a": 2.14, "at 25° from c": 2.17}, "birefringence_at_long_wavelengths": 0.024, "birefringence_at_589_nm": 0.034, "abbe_number": 17, "onset_of_direct_absorption_at_1_per_μm_eV": 4.02, "onset_above_band_gap_eV": 0.33, "onset_of_direct_absorption_at_10_per_μm_eV": 4.39, "direct_absorption_at_589_nm_per_μm": 0, "efficiency_of_an_ideal_solar_cell_0.5_μm_thick_by_direct_absorption_percent": 0.1}, "ground_state": {"method": "r²SCAN+rVV10", "program": "dft", "energy_above_hull_meV_per_atom": 133, "magnetic_order": "none"}, "notes_on_the_results": {"notes": ["Every transition is moved up by 0.50 eV, which makes the least direct gap 3.78 eV, as in HSE06. The band gap in HSE06 is 3.69 eV, and without phonons nothing is absorbed between the two.", "The transition across r²SCAN+rVV10's least direct gap, at the zone-boundary point k = (0, 0, 0.5), is weak: its Kane energy 2|p|²/m is 0.54 eV, as a mean over polarisations. The first transition at that point whose mean Kane energy is 1 eV or more lies 0.88 eV higher.", "Some polarisation reaches 1 per μm at 3.80 eV, and at 4.18 eV all of them do, a spread of 0.37 eV. The first polarisation lies at 15° from a and the last along b, 90° apart.", "Up to 11 eV, the mean ε₂, smoothed by 0.1 eV, has a peak of 8.5 at 6.2 eV.", "Spin–orbit coupling, which is left out, narrows the least direct gap by 0.59 eV, and may move the onsets by as much. A solar cell's efficiency could be far from this one."]}, "run_times": {"this_property": ["HSE06 single point with band energies (10 atoms, 18 k-points, bands at 9 k-points): 19 s on 16 vCPUs (Intel Xeon).", "r²SCAN+rVV10 single point with independent-particle optics (10 atoms, 60 k-points, 30-point k-mesh for the optics, 105 bands, k·p interpolation between the k-points): 90 s on 4 vCPUs (Intel Xeon).", "r²SCAN+rVV10 single point with independent-particle optics (10 atoms, 60 k-points, 1 k-point for the optics, 24 empty bands): 33 s on 4 vCPUs (Intel Xeon).", "Together these used 13 vCPU-minutes."]}}